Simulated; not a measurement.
{"formula": "InP", "space_group": "F-43m", "property": "thermal expansion", "method": {"name": "the quasi-harmonic approximation to first order (Grüneisen's relation), by finite displacements in r²SCAN+rVV10", "program": "The DFT code for the forces and stresses, with our own scripts for the phonons and their sums", "known_error": "In our test of r²SCAN on 31 insulators without moments, mostly simple and all bonded in three dimensions, the mean coefficient near 300 K was typically 9% from the measured one, and nine in ten were within 20%."}, "notes": ["The phonons are frozen waves at 6 special wavevectors, in supercells of up to 12 atoms, with the crystal pulled and pushed by up to 0.8%.", "The modes and the stiffness are kept as at 0 K, so above 300 K a real crystal's coefficient usually rises further than these do.", "The full quasi-harmonic approximation, which lets the crystal soften as it swells, tends to overshoot in insulators. Here it takes each frequency as a straight line in the strain, which raised its value by 1 to 8% in our test on seven cubic crystals.", "In our test, a finer set of wavevectors typically moved the Grüneisen parameter of a group of modes by under 0.1, but by up to 0.4, and its mean frequency by up to 6%.", "Left out are defects, melting and other changes of phase, and any anharmonicity beyond the modes' shift with strain.", "A mean coefficient is over the directions, and at one temperature unless a range is named. The bulk moduli are Reuss's bound. Those at 0 and 300 K are the static lattice's at those temperatures' volumes, so they have only the softening that comes from swelling. The modes are grouped by frequency, and their Grüneisen parameters are weighted by heat capacity. Those, the thermal pressures and any compliances are at the volume of 0 K with zero-point motion, and the mean coefficient is the thermal pressure over three times the modulus there."], "caution": "The crystal's structure or ground state is in some doubt; see the notes after the results.", "values": {"mean_linear_expansion_at_300_K_1e-6_per_K": 4.3, "mean_linear_expansion_by_temperature_1e-6_per_K": {"100 K": 0.8, "200 K": 3.4, "300 K": 4.3, "400 K": 4.7, "500 K": 4.9, "700 K": 5.1, "1000 K": 5.2, "1300 K": 5.2}, "mean_linear_expansion_from_300_to_1000_K_1e-6_per_K": 5.0, "fully_quasi_harmonic_expansion_at_300_K_1e-6_per_K": 4.4, "mean_gruneisen_parameter_at_300_K": 0.62, "mean_frequency_by_half_of_the_modes_cm-1": {"lower": 94, "upper": 319}, "gruneisen_parameter_by_half_of_the_modes": {"lower": 0.0, "upper": 1.4}, "part_of_mean_expansion_by_half_of_the_modes_1e-6_per_K": {"lower": 0.0, "upper": 4.3}, "thermal_pressure_at_300_K_MPa_per_K": 0.9, "zero_point_swelling_percent_of_volume": 0.38, "volume_at_300_K_Å3_per_atom": 25.63, "density_at_300_K_g_per_cm3": 4.72, "static_bulk_modulus_GPa": 71, "bulk_modulus_at_0_K_GPa": 70, "bulk_modulus_at_300_K_GPa": 69, "heat_capacity_at_constant_pressure_at_300_K_J_per_K_mol_atoms": 22.6, "specific_heat_at_300_K_J_per_g_K": 0.31}, "measured": ["The measured bulk modulus is 71.1 GPa (quoted by Toher et al., arXiv:1611.05714, 2016).", "The measured heat capacity is 22.75 J/(K·mol of atoms), at 300 K (quoted by Nath et al., arXiv:1603.06924, 2016).", "The measured linear thermal expansion is 4.56 × 10⁻⁶/K, at 300 K (quoted by Adachi, Properties of Semiconductor Alloys, 2009).", "Measured: Grüneisen parameter 0.6 (high-temperature value, thermal expansion).", "Measured: bulk modulus 72.7 GPa.", "Measured: bulk modulus 72.9 GPa.", "Measured: bulk modulus 71 GPa (cubic).", "Measured: density 4810 kg/m³, or 4.81 g/cm³ (zincblende, 298 K).", "Measured: density 4.79 g/cm³ (300 K).", "Measured: density 4787 kg/m³ (cubic -43m).", "Measured: heat capacity 44.6 J/(mol K), or 22.3 J/(K·mol of atoms) (cubic, 273 K).", "Measured: heat capacity 45.44 J/(mol K) (cubic).", "Measured: heat capacity 45.2 J/(mol K) (zincblende, 300 K, labelled c_v).", "Measured: linear thermal expansion coefficient 4.6 10⁻⁶/K (sphalerite, 300 K).", "Measured: linear thermal expansion coefficient 4.5 10⁻⁶/K (cubic).", "Measured: linear thermal expansion coefficient 4.6 10⁻⁶/K (300 K).", "Measured: volume 25.27 Å³/atom (diffraction).", "Measured: volume 25.03 Å³/atom (diffraction)."], "structure": {"cell": {"a": 5.886}, "sites": [["In", "4a", 0, 0, 0], ["P", "4c", 0.25, 0.25, 0.25]], "relaxed_in": "r²SCAN+rVV10", "starting_structure": "a measured one from the Crystallography Open Database"}, "ground_state": {"method": "r²SCAN+rVV10", "program": "dft", "energy_above_hull_meV_per_atom": 0, "magnetic_order": "none"}, "notes_on_the_results": {"notes": ["The wavevectors were chosen by the learned potentials PET-OMAD and PET-MAD, which give 3.7 and 4.7 × 10⁻⁶/K for the mean coefficient, on structures that the potentials relaxed and DFT didn't. In our tests such a set typically missed a denser one's mean coefficient by 1%, and one time in ten by 4%.", "Modes with a negative Grüneisen parameter, which stiffen as the crystal swells, take 1.4 × 10⁻⁶/K from the mean coefficient, which is 24% of what the rest adds. They lie at 62 cm⁻¹ on average, with 85% of their kinetic energy on In.", "In DFT the crystal passes our test of stability at the wavevectors that give these numbers, near the volume that zero-point motion gives it. It is stable throughout the zone in the learned potentials PET-OMAD, PET-MAD and PET-OMat, on structures that the potentials relaxed and DFT didn't.", "A separate calculation of its harmonic spectrum, by frozen waves, found no imaginary mode at its own wavevectors.", "The remaining notes are on the crystal's structure and ground state.", "At its size, the gap in r²SCAN+rVV10 is typically 20 to 40% too narrow, by our tests, and can be under half the real one."]}, "run_times": {"this_property": ["The learned potential PET-OMAD, relaxation, and quasi-harmonic phonons in supercells (2-atom unit cell): 28 s on 4 vCPUs (AMD EPYC).", "The learned potential PET-MAD, relaxation, and quasi-harmonic phonons in supercells (2-atom unit cell): 42 s on 4 vCPUs (AMD EPYC).", "The learned potential PET-OMat, relaxation, and quasi-harmonic phonons in supercells (2-atom unit cell): 23 s on 4 vCPUs (AMD EPYC).", "r²SCAN+rVV10 single point, 10 runs: from 4 s (2 atoms, 432 k-points) to 48 s (4 atoms, 240 k-points) on 4 vCPUs (Intel Xeon), summing to 3.4 min.", "r²SCAN+rVV10 single point, 34 runs (12 atoms): from 31 s (72 k-points) to 2.1 min (96 k-points) on 16 vCPUs (Intel Xeon), summing to 29 min.", "Together these used 7.9 vCPU-hours."]}}